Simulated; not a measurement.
{"formula": "HoCuS2", "space_group": "Pnma", "property": "point defect", "of": {"defect": "S vacancy", "site": ["S", "4c", 0.2965, 0.25, 0.258]}, "method": {"name": "r²SCAN supercell at one k-point, searched from several starting structures in PBEsol, corrected for its size, and set against HSE06's band edges", "program": "VASP 6.6.1, with our DFT code for the band edges and the permittivity, and pydefect 0.10.1 for the correction", "known_error": "Seven anion vacancies' levels were 0.6 eV from measured ones on average; formation energies were 0.5 eV off for Schottky and Frenkel pairs, nearly all in halides, and a like calculation of neutral oxygen vacancies was 0.8 eV off."}, "notes": ["Aligned by the mean electrostatic potential, HSE06's valence-band top lies 0.63 eV below r²SCAN's, and its conduction-band bottom 0.09 eV above r²SCAN's, whose gap is 1.90 eV with the supercell's settings. The 4f electrons of Ho are held in the core, so any band edge, level or trapping that they would bring is left out. Unless it is said below, a deep level stays put while those edges move, so its depth changes by that edge's shift.", "The remaining notes are on the crystal's structure and ground state.", "Ho is calculated as trivalent, with its 4f electrons held in the core, so their moment and levels are left out. Its PAW file is pslibrary's, regenerated with an added f projector that was set by agreement with VASP.", "r²SCAN puts Cu's and Ag's filled d levels too high, so such a compound's gap is typically 0.6 to 1.1 eV too narrow, and can close."], "caution": "Some of these results are doubtful; see the notes after them.", "values": {"host_band_gap_eV": 2.63, "stable_charges": [2, 0], "further_charges_may_be_stable": true, "transition_levels": [{"charges": "+2/0", "above_valence_band_eV": 1.26, "below_conduction_band_eV": 1.37}], "formation_energy_with_fermi_level_at_valence_band_top_eV": {"+2": 0.77, "+1": 2.17, "0": 3.29, "-1": 6.04, "-2": 9.02}, "formation_energy_with_fermi_level_in_mid_gap_eV": 3.29, "growth_for_these_energies": {"favours_the_defect": "most", "chemical_potentials_from_elements_at_0_K_eV": {"S": -0.82}, "in_equilibrium_with": ["elemental Cu", "solid Ho₂S₃ (structure by analogy)"]}, "opposite_growth": {"chemical_potentials_from_elements_at_0_K_eV": {"S": -0.31}, "in_equilibrium_with": ["solid Ho₂S₃ (structure by analogy)", "solid CuS from the Materials Project"], "adds_to_formation_energy_eV": 0.51}, "capture_of_a_carrier": {"charge_before": 1, "captures": "hole", "zero_phonon_line_eV": 1.4, "relaxation_energy_eV": 0.72, "mean_phonon_energy_meV": 17, "huang_rhys_factor": 41.7, "classical_barrier_to_nonradiative_capture_eV": 0.16, "emission_peak_if_radiative_eV": 0.68, "emission_width_at_300_K_eV": 0.46}}, "structure": {"cell": {"a": 13.345, "b": 3.925, "c": 6.225}, "sites": [["Ho", "4c", 0.1342, 0.25, 0.0009], ["Cu", "4c", 0.4562, 0.25, 0.1225], ["S", "4c", 0.2965, 0.25, 0.258], ["S", "4c", 0.4606, 0.25, 0.7452]], "relaxed_in": "r²SCAN", "starting_structure": "a measured one from the Crystallography Open Database"}, "ground_state": {"method": "r²SCAN", "program": "our DFT code", "energy_above_hull_meV_per_atom": 0, "magnetic_order_without_4f_moments": "none"}, "notes_on_the_results": {"notes": ["Charges from +2 to −2 were calculated, in a supercell of 64 atoms whose images lie 10.0 Å apart. There, at one mean-value k-point, away from Γ, VASP relaxed 14 defect structures with PBEsol, and then, with r²SCAN, the best at each charge that the defect held. A relaxation stops, often at its first step in the second functional, once it is predicted to gain under 4 meV more in the first or 8 meV in the second, and that gain is counted. One that runs out of steps may have up to 50 meV left. The size correction (after Kumagai and Oba) uses a static permittivity of 13.4 to 16.3 by axis. Of two sites it is on the one that is lowest at a charge of +2, by 0.27 eV in PBEsol. Its other charges were started only there, and on another site its levels may differ.", "The level (+2/0) takes more than one electron at once (negative U), and there the charge +1 lies 0.14 eV higher. No negative state was found to be stable in the gap (though the crossing (0/−1) lies only 0.12 eV inside the conduction band).", "At a charge of +2, its nearest Cu (at first 2.29 Å away) moves about 0.65 Å outwards, and its 3 nearest Ho (at first 2.64 to 2.69 Å away) move about 0.3 Å outwards. At a charge of 0, one Cu atom nearby moves 1.2 Å towards the site, and then has 1 S at 2.57 Å and 3 Ho at 2.94 to 3.05 Å.", "At a charge of +1 the defect can capture a hole from the valence-band top, which frees 1.40 eV. The atoms then move, by 6.6 amu^½ Å in mass-weighted distance, and give 0.72 eV to phonons, so the emission peaks at 0.68 eV. Of that relaxation, 0.12 eV is the correction for the cell's size, mostly for the ions' polarisation beyond it. The motion and its forces are only those within the cell. By the forces that set off that motion, the phonons' mean energy is 17 meV, and so the Huang–Rhys factor is 42. That makes the band 0.26 eV wide at half its height in the cold, and 0.46 eV at 300 K. The two states' parabolas cross 0.16 eV up, which is the classical barrier to capture without light. Any error in HSE06's gap passes into these energies. This capture is at the level (+2/+1), 1.40 eV above the valence-band top and 1.23 eV below the conduction-band bottom. That isn't among the levels above, since the state at a charge of +1 misses being stable by 0.14 eV where it comes nearest. In that state, with one unpaired electron and 63% of the atoms' spin on two Ho and one Cu, its nearest Cu (at first 2.29 Å away) moves about 0.1 Å outwards, and its 3 nearest Ho (at first 2.64 to 2.69 Å away) move about 0.1 Å outwards. Stiff modes rule the phonons' mean energy, so the Huang–Rhys factor is a lower bound. In our tests in GaN, this method's emission peaks were 0.15 to 0.9 eV too low.", "A separate search, for the crystal's doping limits, found this defect lower, with a formation energy at the valence-band top of 5.15 eV at a charge of −1, 7.50 eV at −2 and 10.53 eV at −3, though perhaps on another site. So a stable charge or a level may be missing or wrong here.", "Only the nearest neighbours are listed, so longer bonds may be left out. HSE06 often makes so wide a gap too narrow, by a few tenths of an eV or, in the widest, by over 2 eV, so levels may lie further from one edge or both than is given, and one just inside the true gap may be missed. The edges' error also passes into the formation energies of charged states, and of those with a shallow or localised carrier."]}, "run_times": {"this_property": ["Our DFT code, r²SCAN single point (16 atoms, 30 k-points): 13 s on 4 vCPUs (AMD EPYC).", "Our DFT code, HSE06 single point with band energies (16 atoms, 30 k-points, bands at 4 k-points): 3.0 min on 16 vCPUs (AMD EPYC).", "Our DFT code, r²SCAN single point with band energies (16 atoms, 64 k-points, bands at 4 k-points): 20 s on 4 vCPUs (AMD EPYC).", "Our DFT code, r²SCAN DFPT Γ-point phonons, permittivity and Born charges with their ground state (16 atoms, 48 k-points, 384-point k-mesh for the field's response in a reduced basis): 8.2 min on 16 vCPUs (AMD EPYC).", "pydefect, finite-size charge corrections, 19 runs: 2 to 3 s each on 4 vCPUs, summing to 44 s.", "Its runs, timed or not, include those on the perfect crystal, and any on an element, but not those behind its hull of competing phases."]}}